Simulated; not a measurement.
{"formula": "Sc3Pt2Zn", "space_group": "P-3m1", "property": "orbital make-up of the electronic states", "method": {"name": "r²SCAN, with Löwdin's projections of the states", "program": "our DFT code", "known_error": "In our tests on 61 crystals, our DFT code and VASP agreed within 0.05 eV on a centre and 1 point on a share nine times in ten, but another choice of orbitals often changes a share by 10 to 60% of itself, and typically moves a centre by 0.1 eV, or by 0.3 for an early metal's d and 0.7 for a metal's p."}, "notes": ["Our DFT code projects the states on free atoms' orbitals, made orthogonal by Löwdin's method, and our own script averages over energy, so counts and shares are approximate.", "A shell's centre is the mean energy of the middle 80% of its filled states, over all its element's atoms, and its marks are the means around their 10% and 90% points. Its count includes its share of the bonds, so a formally empty shell has one too.", "In our tests against measurement (in arXiv:1505.05245 and arXiv:2007.11150), r²SCAN put the d states of Zn and Cd 1.6 to 3.2 eV too high.", "Energies are from the Fermi level, and states are counted down to −12 eV, or −17 for Sc 3d and Zn 3d. A shell may have gaps between its marks, so its centre is a mean and needn't be a level. Weight in a distant band can pull a mark far out, and the centre too.", "Densities of states are of both spins, and are converged to about 5%, except beside narrow peaks and in dips. Those at the Fermi level are averaged over about 0.1 eV, so beside a steep edge they take in its tail.", "The rest of the states lies in shells that aren't named, such as most elements' outer s, or in no orbital, as between the atoms. Most metals' empty p shells aren't projected on, so their neighbours' counts and shares take in part of that weight.", "The d shell of Sc is wide enough to take in part of the neighbours' states, so its weight in the filled states and at the Fermi level can be too high.", "These states are calculated without spin–orbit coupling, which would split Pt 5d."], "caution": "The crystal's structure or ground state is in some doubt; see the notes after the results.", "structure": {"cell": {"a": 4.654, "c": 11.439}, "sites": [["Sc", "2c", 0, 0, 0.2466], ["Sc", "2d", "1/3", "2/3", 0.0795], ["Sc", "2d", "1/3", "2/3", 0.5823], ["Pt", "1a", 0, 0, 0], ["Pt", "1b", 0, 0, 0.5], ["Pt", "2d", "1/3", "2/3", 0.8239], ["Zn", "2d", "1/3", "2/3", 0.3319]], "relaxed_in": "r²SCAN", "starting_structure": "a calculated one from the Alexandria database"}, "values": {"filled_shells": {"Sc 3d": {"electrons_per_atom": 1.9, "centre_eV": -2.59, "lower_mark_eV": -5.1, "upper_mark_eV": -0.4}, "Pt 5d": {"electrons_per_atom": 9.0, "centre_eV": -3.86, "lower_mark_eV": -4.8, "upper_mark_eV": -2.6}, "Zn 3d": {"electrons_per_atom": 9.9, "centre_eV": -7.56, "lower_mark_eV": -7.6, "upper_mark_eV": -7.5}}, "states_at_the_fermi_level_per_eV_per_atom": 0.55, "mean_states_per_eV_per_atom_in_ranges_from_the_fermi_level": {"−1.5 to 0 eV": 0.51, "−0.3 to 0 eV": 0.48, "0 to 0.3 eV": 0.62, "0 to 1.5 eV": 1.04}, "shares_at_the_fermi_level_percent": {"Sc 3d": 53, "Pt 5d": 16, "the rest": 31}, "states_at_the_fermi_level_per_eV_per_atom_of_its_element": {"Sc 3d": 0.59, "Pt 5d": 0.26, "Zn 3d": 0.009}}, "ground_state": {"method": "r²SCAN", "program": "our DFT code", "energy_above_hull_meV_per_atom": 8, "magnetic_order": "none"}, "notes_on_the_results": {"notes": ["Within 1.5 eV of the Fermi level the density of states, per eV and atom and averaged over about 0.1 eV, is highest (1.68) at +1.40 eV. Within 1.5 eV of the Fermi level it is lowest (0.35) at the lower end of that range.", "The remaining notes are on the crystal's structure and ground state.", "The crystal lies 8 meV per atom above another structure of this formula, one built by analogy with a form of Sc₃PdPt₂, in space group P-3m1 too but with its atoms arranged differently."]}, "run_times": {"this_property": ["Our DFT code, r²SCAN single point with density of states (12 atoms, 243 k-points, 1,536-point k-mesh for the density of states): 16 s on 16 vCPUs (AMD EPYC)."]}}